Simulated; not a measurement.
{"formula": "Ba3Te2S", "space_group": "P-3m1", "property": "relaxed structure and formation energy", "method": {"name": "r²SCAN+rVV10", "program": "dft", "known_error": "On compounds with a large volume per atom in our tests, it missed measured formation enthalpies by 0.06 eV per atom and volumes by 1.7% on average. Its competing phases and elements may have used any of our builds. Put on one zero, their energies agreed within 0.13 meV per atom in nine of ten, but about one magnetic run in fifty ended in another state."}, "notes": ["A learned potential took the relaxation's first steps, and DFT finished it. No distortion of lower symmetry was looked for, except any that an order of spins or orbitals brings, so the crystal may be unstable against one.", "The values with spin–orbit coupling rest on a further run, with no atom moved. All the others leave it out.", "The hull is built from a list of measured and predicted phases of these elements, in the same method. Most of those were relaxed by a learned potential and then loosely by DFT, which in a few left the potential's cell as it was.", "A label such as Ba1 counts that element's sites, in the structure's order.", "The formation energy is relative to bcc Ba, trigonal Te and orthorhombic S₈.", "Our list of phases has no other structure of this formula, so none was compared.", "The gap in r²SCAN+rVV10 is typically 20 to 30% too narrow, by our tests.", "With spin–orbit coupling a gap in r²SCAN+rVV10 is usually too narrow, so it needn't be nearer the real one than the gap without."], "values": {"formation_energy_eV_per_atom": -2.197, "energy_above_hull_meV_per_atom": 28, "cohesive_energy_eV_per_atom": 4.66, "band_gap_eV": 1.87, "gap_is_direct": false, "least_direct_gap_eV": 2.2, "density_g_per_cm3": 4.92, "volume_Å3_per_atom": 39.34, "magnetic_order": "none", "formation_energy_with_spin_orbit_eV_per_atom": -2.194, "band_gap_with_spin_orbit_eV": 1.63, "least_direct_gap_with_spin_orbit_eV": 2.03, "dimensions_of_bonding": 3, "is_polar": false, "nearest_neighbours_Å": {"Ba–S": 3.27, "Ba–Te": 3.47}, "neighbours": {"Ba1": "6 Te at 3.47 Å [BaTe₆ octahedron]", "Ba2": "3 S at 3.27 Å and 3 Te at 3.47 Å [BaS₃Te₃ octahedron, angles 87 to 94°]", "Te": "6 Ba at 3.47 Å", "S": "6 Ba at 3.27 Å"}, "lowest_mixture_of_other_formulas": [{"formula": "BaTe", "space_group": "Fm-3m", "share_of_atoms": 0.667, "formation_energy_eV_per_atom": -2.114, "structure_is_from": "the Materials Project"}, {"formula": "BaS", "space_group": "Fm-3m", "share_of_atoms": 0.333, "formation_energy_eV_per_atom": -2.448, "structure_is_from": "the Materials Project"}], "energy_above_that_mixture_meV_per_atom": 28}, "structure": {"cell": {"a": 4.8, "c": 11.829}, "sites": [["Ba", "1a", 0, 0, 0], ["Ba", "2d", "1/3", "2/3", 0.3535], ["Te", "2d", "1/3", "2/3", 0.8234], ["S", "1b", 0, 0, 0.5]], "relaxed_in": "r²SCAN+rVV10", "before_relaxation": {"source": "a calculated one from the Open Quantum Materials Database", "space_group": "P-3m1", "cell": {"a": 4.842, "c": 11.971}, "sites": [["Ba", "1a", 0, 0, 0], ["Ba", "2d", "1/3", "2/3", 0.353], ["Te", "2d", "1/3", "2/3", 0.8235], ["S", "1b", 0, 0, 0.5]]}}, "notes_on_the_results": {"notes": ["Through its 6 Te, Ba1 shares edges with 12 Ba, and corners with 6 Ba (Ba–Te–Ba 180°). Through its 3 Te and 3 S, Ba2 shares edges with 12 Ba, and corners with 6 Ba (Ba–S/Te–Ba 180°).", "The relaxed crystal is itself among the listed phases, one from OQMD.", "No moments survive from a start with parallel spins.", "The band gap is indirect, from Γ to M. The least direct gap lies at M."]}, "run_times": {"relaxation_and_ground_state": ["The learned potential PET-MAD, first guess at the structure, which DFT may not use (6 atoms): 16 s on 4 vCPUs (Intel Xeon).", "r²SCAN+rVV10 single point, 2 runs (6 atoms): 7 s (36 k-points) and 8 s (50 k-points, spin-polarised) on 4 vCPUs (AMD EPYC).", "r²SCAN+rVV10 relaxation (6 atoms, 50 k-points, 4 steps): 11 s on 4 vCPUs (AMD EPYC).", "r²SCAN+rVV10 relaxation (6 atoms, 243 k-points, 3 steps): 10 s on 16 vCPUs (AMD EPYC).", "r²SCAN+rVV10 single point with band energies, 2 runs (6 atoms, 50 k-points): 9 s (bands at 20 k-points) and 13 s (bands at 52 k-points) on 4 vCPUs (AMD EPYC).", "r²SCAN+rVV10+SOC single point with band energies (6 atoms, 36 k-points, bands at 8 k-points): 13 s on 4 vCPUs (AMD EPYC).", "r²SCAN+rVV10+SOC single point with band energies (6 atoms, 36 k-points, with a search for the band edges over many further k-points): 8 s on 16 vCPUs (AMD EPYC).", "Together these used 9.9 vCPU-minutes."]}}